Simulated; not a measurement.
{"formula": "Rb2KInF6", "space_group": "I4/m", "property": "Seebeck coefficient against doping and temperature", "of": {"carriers": "holes"}, "method": {"name": "Boltzmann equation at a constant relaxation time, on r²SCAN's bands with spin–orbit coupling", "program": "The DFT code and BoltzTraP2 26.3.1", "known_error": "In our only tests with gaps over 1 eV in r²SCAN, on three oxides and TiCoSb, whose gaps reach 2.2 eV, it fell short of all 14 measured coefficients, typically by a third."}, "notes": ["BoltzTraP2 interpolated the bands from 82 k-points that symmetry leaves distinct, and misses further points near the edges by about 2 meV.", "Each mass is that of one parabolic band with as many holes and the same conductivity or Seebeck coefficient.", "The values without an axis are for grains of all orientations side by side.", "While one sign of carrier conducts, the coefficient depends on how the relaxation time changes with energy, and not on its length. The second set of values has scattering in proportion to the density of states, which in doped crystals missed measurements by more, nearly always falling short, and sometimes had the wrong sign.", "Doping only moves the Fermi level in the static crystal's bands, which is crude at 10²¹ per cm³. Phonon drag and polarons are left out, and whether the crystal can be so doped or so heated isn't calculated.", "The remaining notes are on the crystal's structure and ground state.", "The gap of a halide in r²SCAN is typically 25 to 35% too narrow, by our tests."], "caution": "Some of these results are doubtful; see the notes after them.", "values": {"net_doping_per_cm3": [1e+18, 1e+19, 1e+20, 1e+21], "seebeck_coefficient_microvolt_per_K": {"300 K": [832, 634, 435, 236], "600 K": [880, 681, 483, 284], "900 K": [907, 709, 510, 311]}, "seebeck_coefficient_with_scattering_by_density_of_states_microvolt_per_K": {"300 K": [813, 614, 416, 219], "600 K": [867, 668, 470, 271], "900 K": [900, 701, 503, 304]}, "seebeck_coefficient_by_axis_microvolt_per_K": {"a": {"300 K": [834, 636, 438, 238], "600 K": [875, 677, 478, 279], "900 K": [901, 702, 504, 305]}, "c": {"300 K": [826, 628, 430, 232], "600 K": [892, 693, 495, 297], "900 K": [922, 723, 525, 326]}}, "conductivity_over_relaxation_time_1e18_per_ohm_m_s": {"300 K": [0.0037, 0.037, 0.37, 3.5], "600 K": [0.0022, 0.022, 0.21, 2.1], "900 K": [0.0015, 0.015, 0.14, 1.4]}, "conductivity_over_relaxation_time_by_axis_1e18_per_ohm_m_s": {"a": {"300 K": [0.0041, 0.041, 0.41, 3.9], "600 K": [0.0024, 0.024, 0.23, 2.3], "900 K": [0.0015, 0.015, 0.15, 1.5]}, "c": {"300 K": [0.003, 0.03, 0.3, 2.8], "600 K": [0.0018, 0.018, 0.18, 1.7], "900 K": [0.0013, 0.013, 0.13, 1.2]}}, "fermi_level_below_the_valence_band_top_eV": {"300 K": [-0.21, -0.15, -0.09, -0.02], "600 K": [-0.46, -0.34, -0.22, -0.1], "900 K": [-0.73, -0.55, -0.37, -0.19]}, "conductivity_mass_in_electron_masses": {"300 K": [7.5, 7.5, 7.6, 8.0], "600 K": [13, 13, 13, 14], "900 K": [19, 19, 19, 20]}, "seebeck_mass_in_electron_masses": {"300 K": [14, 14, 14, 13], "600 K": [10, 10, 9.9, 9.6], "900 K": [8.2, 8.2, 8.2, 8.0]}, "highest_power_factor_over_relaxation_time_1e10_W_per_m_K2_s": {"300 K": 20, "600 K": 17, "900 K": 14}, "doping_at_that_power_factor_per_cm3": {"300 K": 1e+21, "600 K": 1e+21, "900 K": 1e+21}, "seebeck_coefficient_at_that_power_factor_microvolt_per_K": {"300 K": 236, "600 K": 284, "900 K": 311}, "gap_of_these_bands_eV": 6.36}, "structure": {"cell": {"a": 6.35, "c": 9.264}, "sites": [["Rb", "4d", 0, 0.5, 0.25], ["K", "2a", 0, 0, 0], ["In", "2b", 0, 0, 0.5], ["F", "4e", 0, 0, 0.2748], ["F", "8h", 0.2148, 0.3396, 0]], "relaxed_in": "r²SCAN", "starting_structure": "a measured one from the Crystallography Open Database"}, "ground_state": {"method": "r²SCAN", "program": "dft", "energy_above_hull_meV_per_atom": 0, "magnetic_order": "none"}, "notes_on_the_results": {"notes": ["The holes are so heavy that they may hop rather than move in bands, which the calculation assumes.", "The bands have a gap of 6.36 eV, against a gap of 6.36 eV without spin–orbit coupling.", "Within 0.3 eV of their top, the valence bands have maxima at the zone-boundary point k = (0.5, 0, 0.5) (one valley), at the zone-boundary point k = (0.5, 0, 0.5) (4 valleys, 0.01 eV lower), at the zone-boundary point k = (0.5, 0, 0.5) (4 valleys, 0.09 eV lower) and at a point near k = (0.25, 0.01, 0.1) (one valley, 0.20 eV lower). Here k is in the reciprocal axes of the conventional cell. Valleys with a barrier of under 15 meV between them count as one.", "The highest power factor is sought among the dopings of 10¹⁷ to 10²¹ per cm³ that give the coefficient the carriers' own sign, and leave the Fermi level within 0.5 eV of the gap. At 300, 600 and 900 K it is still rising at one of those limits."]}, "run_times": {"this_property": ["r²SCAN+SOC single point with band energies, 3 runs (10 atoms, 4×4×4 k-mesh): from 10 s (bands at 15 k-points) to 22 s (bands at 71 k-points) on 16 vCPUs (Intel Xeon), summing to 43 s.", "BoltzTraP2, band interpolation and Boltzmann transport (10 atoms, 15 bands, 82 irreducible k-points): 6 s on 4 vCPUs (AMD EPYC).", "BoltzTraP2, band interpolation and search for valleys (10 atoms, 15 bands, 82 irreducible k-points): 3 s on 4 vCPUs (AMD EPYC).", "Together these used 12 vCPU-minutes."]}}